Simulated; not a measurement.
{"material": "Cr in Au", "family": "solutes and stacking faults in silver and gold", "design": {"metal": "Au", "solute": "Cr"}, "subject": "A solute's effect on the intrinsic stacking fault of an fcc metal", "method": "The DFT code: r²SCAN with PAW at 420 eV and Gaussian smearing of 0.2 eV, extrapolated to none. Periodic stacks of six close-packed layers of four atoms, with and without an intrinsic fault, have their atoms relaxed in a fixed cell, on a mesh of 15×15×5 k-points, or 17×17×6 in Cu. A solute's volume comes from the stress in a cube of 108 atoms, which the learned potential PET-OMat relaxes first. It has 6×6×6 k-points, or 3×3×3 where a solute off centre leaves too little symmetry, which moved three solutes' volumes by 0.3 to 0.8 Å³. Solutes from Ti to Co, Nb to Ru and Ta to Os are given a starting spin. If PET-OMat finds that a rattle lowers any stack with the solute, all four start from its rattled minima. Those stacks, and the ones with spin in Ag or Au, have 11×11×4 k-points, or 13×13×5 in Cu.", "check_against_measurements": {"summary": "Six pure metals' faults were compared with the medians of electron microscopy's values (among them Cockayne 1971, Stobbs 1971, Jenkins 1972, Carter 1977, Mills 1989 and Balk 2001), and the ratio between two of them was about 30% off. Five solutes' slopes were 1.6 mJ/m² off for each at.%, against 2.7 for predicting no change: Sn in Ag (Ruff 1967), and in Cu, where ours were all steeper, Al (Carter 1977 and others), Mn (Phil. Mag. A 56, 161, 1987), Zn (Howie 1961) and Ge (J. Phys. Soc. Japan 18 Suppl. II, 118, 1963), the last two being single alloys of 8 to 10 at.% that we set against other studies' pure Cu. A sixth, Mg in Al (Kritzinger 1967), whose measured change is within its own error, was missed by 36. Those slopes took the pure metal as the zero. After tests in thicker stacks the third layer replaced it, and the same five are then 0.95 mJ/m² off, which is no fresh test. Differences between solutes were tested only within Cu, while nothing checks a solute in Au or the added volume.", "properties": {"slope of the stacking-fault energy": {"bar": "missed, with an error of 1.6 mJ/m² on five solutes in Cu and Ag, which is just at the bar and beats the 2.7 of predicting no change, though counting an imprecise measurement in Al would make both about 15, and the slope's zero has since been changed", "least_change_taken_as_resolved": "2.4 mJ/m² per at.%"}}}, "limits": "All is at 0 K. The solute takes the place of a metal atom and lies at random, so it doesn't gather at the fault, and whether it would dissolve or precipitate isn't tested. Each solute has six images of itself two bond lengths away in its layer, with their spins parallel. The third layer is the slope's zero, which leaves out whatever the solute does from afar, as by swelling the lattice. For six solutes in Cu, five of them picked since their third layer lay far from the pure metal's value, stacks of twelve layers gave slopes within 1.0 mJ/m² of these with their own farthest layer as the zero, and within 2.6 with the pure metal as the zero. All four slopes that were checked in Cu were 0.4 to 1.2 mJ/m² too negative, so the sign of a slope smaller than that is unsure. A solute with spin starts from one state in each cell, and no lower one is sought. In the DFT code, another start lowered the unrelaxed stack with the solute beside the fault by 0.04 to 0.06 eV for Ti in Ag, by 0.02 for V in Au, and by under 0.01 for six other pairs. There 0.01 eV is 0.4 mJ/m² in the slope, so the sign of Ti's in Ag is unsure.", "values": [{"property": "volume that one dissolved atom adds", "value": -1.856, "unit": "Å³"}, {"property": "stacking-fault energy of the pure metal", "value": 32.428, "unit": "mJ/m²"}, {"property": "slope of the stacking-fault energy", "value": 1.51, "unit": "mJ/m² per at.%"}], "report": "Au is fcc here, with a = 4.124 Å and a bulk modulus of 153 GPa.\nIn the grain, Cr (in place of one Au, 12 neighbours at 2.88 Å and the next at 4.14, +3.8 µB) changes the volume by -1.86 Å³, or -11% of one Au atom's. The learned potential PET-OMat relaxed that cell, and r²SCAN's forces on it were too small to ask for a further step.\nAt 0 K, the intrinsic stacking fault of pure Au costs 32.4 mJ/m². With Cr as a quarter of the first, second or third layer from the fault, it costs 45.8, 28.9 or 28.0. In so thin a stack the solute's images can shift all three alike, so the third is taken as the zero. A random solution has the first two's differences from it on both sides of the fault, so each at.% changes the fault's energy by +1.51 mJ/m².\nCr started with a spin, and keeps 3.9 µB with no fault, and 3.9, 3.9 and 3.9 µB with one.", "cells": [{"cell": "clean grain", "dft_version": "0.2.0", "k_mesh": [6, 6, 6], "energy_eV": -1421658.4147126144, "stress_GPa": [[-0.0061, 0.0, 0.0], [0.0, -0.0061, 0.0], [0.0, 0.0, -0.0061]], "total_site_moment_bohr_magnetons": 0.0, "start_made_by": "the ideal lattice", "start_angstrom": {"symbols": ["Au", "Au", "Au", "Au", "Au", "Au", "Au", "Au", "Au", "Au", "Au", "Au", "Au", "Au", "Au", "Au", "Au", "Au", "Au", "Au", "Au", "Au", "Au", "Au", "Au", "Au", "Au", "Au", "Au", "Au", "Au", "Au", "Au", "Au", "Au", "Au", "Au", "Au", "Au", "Au", "Au", "Au", "Au", "Au", "Au", "Au", "Au", "Au", "Au", "Au", "Au", "Au", "Au", "Au", "Au", "Au", "Au", "Au", "Au", "Au", "Au", "Au", "Au", "Au", "Au", "Au", "Au", "Au", "Au", "Au", "Au", "Au", "Au", "Au", "Au", "Au", "Au", "Au", "Au", "Au", "Au", "Au", "Au", "Au", "Au", "Au", "Au", "Au", "Au", "Au", "Au", "Au", "Au", "Au", "Au", "Au", "Au", "Au", "Au", "Au", "Au", "Au", "Au", "Au", "Au", "Au", "Au", "Au"], "cell": [[12.3729, 0.0, 0.0], [0.0, 12.3729, 0.0], [0.0, 0.0, 12.3729]], "positions": [[0.0, 0.0, 0.0], [0.0, 2.06215, 2.06215], [2.06215, 0.0, 2.06215], [2.06215, 2.06215, 0.0], [0.0, 0.0, 4.1243], [0.0, 2.06215, 6.18645], [2.06215, 0.0, 6.18645], [2.06215, 2.06215, 4.1243], [0.0, 0.0, 8.2486], [0.0, 2.06215, 10.31075], [2.06215, 0.0, 10.31075], [2.06215, 2.06215, 8.2486], [0.0, 4.1243, 0.0], [0.0, 6.18645, 2.06215], [2.06215, 4.1243, 2.06215], [2.06215, 6.18645, 0.0], [0.0, 4.1243, 4.1243], [0.0, 6.18645, 6.18645], [2.06215, 4.1243, 6.18645], [2.06215, 6.18645, 4.1243], [0.0, 4.1243, 8.2486], [0.0, 6.18645, 10.31075], [2.06215, 4.1243, 10.31075], [2.06215, 6.18645, 8.2486], [0.0, 8.2486, 0.0], [0.0, 10.31075, 2.06215], [2.06215, 8.2486, 2.06215], [2.06215, 10.31075, 0.0], [0.0, 8.2486, 4.1243], [0.0, 10.31075, 6.18645], [2.06215, 8.2486, 6.18645], [2.06215, 10.31075, 4.1243], [0.0, 8.2486, 8.2486], [0.0, 10.31075, 10.31075], [2.06215, 8.2486, 10.31075], [2.06215, 10.31075, 8.2486], [4.1243, 0.0, 0.0], [4.1243, 2.06215, 2.06215], [6.18645, 0.0, 2.06215], [6.18645, 2.06215, 0.0], [4.1243, 0.0, 4.1243], [4.1243, 2.06215, 6.18645], [6.18645, 0.0, 6.18645], [6.18645, 2.06215, 4.1243], [4.1243, 0.0, 8.2486], [4.1243, 2.06215, 10.31075], [6.18645, 0.0, 10.31075], [6.18645, 2.06215, 8.2486], [4.1243, 4.1243, 0.0], [4.1243, 6.18645, 2.06215], [6.18645, 4.1243, 2.06215], [6.18645, 6.18645, 0.0], [4.1243, 4.1243, 4.1243], [4.1243, 6.18645, 6.18645], [6.18645, 4.1243, 6.18645], [6.18645, 6.18645, 4.1243], [4.1243, 4.1243, 8.2486], [4.1243, 6.18645, 10.31075], [6.18645, 4.1243, 10.31075], [6.18645, 6.18645, 8.2486], [4.1243, 8.2486, 0.0], [4.1243, 10.31075, 2.06215], [6.18645, 8.2486, 2.06215], [6.18645, 10.31075, 0.0], [4.1243, 8.2486, 4.1243], [4.1243, 10.31075, 6.18645], [6.18645, 8.2486, 6.18645], [6.18645, 10.31075, 4.1243], [4.1243, 8.2486, 8.2486], [4.1243, 10.31075, 10.31075], [6.18645, 8.2486, 10.31075], [6.18645, 10.31075, 8.2486], [8.2486, 0.0, 0.0], [8.2486, 2.06215, 2.06215], [10.31075, 0.0, 2.06215], [10.31075, 2.06215, 0.0], [8.2486, 0.0, 4.1243], [8.2486, 2.06215, 6.18645], [10.31075, 0.0, 6.18645], [10.31075, 2.06215, 4.1243], [8.2486, 0.0, 8.2486], [8.2486, 2.06215, 10.31075], [10.31075, 0.0, 10.31075], [10.31075, 2.06215, 8.2486], [8.2486, 4.1243, 0.0], [8.2486, 6.18645, 2.06215], [10.31075, 4.1243, 2.06215], [10.31075, 6.18645, 0.0], [8.2486, 4.1243, 4.1243], [8.2486, 6.18645, 6.18645], [10.31075, 4.1243, 6.18645], [10.31075, 6.18645, 4.1243], [8.2486, 4.1243, 8.2486], [8.2486, 6.18645, 10.31075], [10.31075, 4.1243, 10.31075], [10.31075, 6.18645, 8.2486], [8.2486, 8.2486, 0.0], [8.2486, 10.31075, 2.06215], [10.31075, 8.2486, 2.06215], [10.31075, 10.31075, 0.0], [8.2486, 8.2486, 4.1243], [8.2486, 10.31075, 6.18645], [10.31075, 8.2486, 6.18645], [10.31075, 10.31075, 4.1243], [8.2486, 8.2486, 8.2486], [8.2486, 10.31075, 10.31075], [10.31075, 8.2486, 10.31075], [10.31075, 10.31075, 8.2486]]}, "relaxed_by_dft_angstrom": {"symbols": ["Au", "Au", "Au", "Au", "Au", "Au", "Au", "Au", "Au", "Au", "Au", "Au", "Au", "Au", "Au", "Au", "Au", "Au", "Au", "Au", "Au", "Au", "Au", "Au", "Au", "Au", "Au", "Au", "Au", "Au", "Au", "Au", "Au", "Au", "Au", "Au", "Au", "Au", "Au", "Au", "Au", "Au", "Au", "Au", "Au", "Au", "Au", "Au", "Au", "Au", "Au", "Au", "Au", "Au", "Au", "Au", "Au", "Au", "Au", "Au", "Au", "Au", "Au", "Au", "Au", "Au", "Au", "Au", "Au", "Au", "Au", "Au", "Au", "Au", "Au", "Au", "Au", "Au", "Au", "Au", "Au", "Au", "Au", "Au", "Au", "Au", "Au", "Au", "Au", "Au", "Au", "Au", "Au", "Au", "Au", "Au", "Au", "Au", "Au", "Au", "Au", "Au", "Au", "Au", "Au", "Au", "Au", "Au"], "cell": [[12.3729, 0.0, 0.0], [0.0, 12.3729, 0.0], [0.0, 0.0, 12.3729]], "positions": [[0.0, 0.0, 0.0], [0.0, 2.06215, 2.06215], [2.06215, 0.0, 2.06215], [2.06215, 2.06215, 0.0], [0.0, 0.0, 4.1243], [0.0, 2.06215, 6.18645], [2.06215, 0.0, 6.18645], [2.06215, 2.06215, 4.1243], [0.0, 0.0, 8.2486], [0.0, 2.06215, 10.31075], [2.06215, 0.0, 10.31075], [2.06215, 2.06215, 8.2486], [0.0, 4.1243, 0.0], [0.0, 6.18645, 2.06215], [2.06215, 4.1243, 2.06215], [2.06215, 6.18645, 0.0], [0.0, 4.1243, 4.1243], [0.0, 6.18645, 6.18645], [2.06215, 4.1243, 6.18645], [2.06215, 6.18645, 4.1243], [0.0, 4.1243, 8.2486], [0.0, 6.18645, 10.31075], [2.06215, 4.1243, 10.31075], [2.06215, 6.18645, 8.2486], [0.0, 8.2486, 0.0], [0.0, 10.31075, 2.06215], [2.06215, 8.2486, 2.06215], [2.06215, 10.31075, 0.0], [0.0, 8.2486, 4.1243], [0.0, 10.31075, 6.18645], [2.06215, 8.2486, 6.18645], [2.06215, 10.31075, 4.1243], [0.0, 8.2486, 8.2486], [0.0, 10.31075, 10.31075], [2.06215, 8.2486, 10.31075], [2.06215, 10.31075, 8.2486], [4.1243, 0.0, 0.0], [4.1243, 2.06215, 2.06215], [6.18645, 0.0, 2.06215], [6.18645, 2.06215, 0.0], [4.1243, 0.0, 4.1243], [4.1243, 2.06215, 6.18645], [6.18645, 0.0, 6.18645], [6.18645, 2.06215, 4.1243], [4.1243, 0.0, 8.2486], [4.1243, 2.06215, 10.31075], [6.18645, 0.0, 10.31075], [6.18645, 2.06215, 8.2486], [4.1243, 4.1243, 0.0], [4.1243, 6.18645, 2.06215], [6.18645, 4.1243, 2.06215], [6.18645, 6.18645, 0.0], [4.1243, 4.1243, 4.1243], [4.1243, 6.18645, 6.18645], [6.18645, 4.1243, 6.18645], [6.18645, 6.18645, 4.1243], [4.1243, 4.1243, 8.2486], [4.1243, 6.18645, 10.31075], [6.18645, 4.1243, 10.31075], [6.18645, 6.18645, 8.2486], [4.1243, 8.2486, 0.0], [4.1243, 10.31075, 2.06215], [6.18645, 8.2486, 2.06215], [6.18645, 10.31075, 0.0], [4.1243, 8.2486, 4.1243], [4.1243, 10.31075, 6.18645], [6.18645, 8.2486, 6.18645], [6.18645, 10.31075, 4.1243], [4.1243, 8.2486, 8.2486], [4.1243, 10.31075, 10.31075], [6.18645, 8.2486, 10.31075], [6.18645, 10.31075, 8.2486], [8.2486, 0.0, 0.0], [8.2486, 2.06215, 2.06215], [10.31075, 0.0, 2.06215], [10.31075, 2.06215, 0.0], [8.2486, 0.0, 4.1243], [8.2486, 2.06215, 6.18645], [10.31075, 0.0, 6.18645], [10.31075, 2.06215, 4.1243], [8.2486, 0.0, 8.2486], [8.2486, 2.06215, 10.31075], [10.31075, 0.0, 10.31075], [10.31075, 2.06215, 8.2486], [8.2486, 4.1243, 0.0], [8.2486, 6.18645, 2.06215], [10.31075, 4.1243, 2.06215], [10.31075, 6.18645, 0.0], [8.2486, 4.1243, 4.1243], [8.2486, 6.18645, 6.18645], [10.31075, 4.1243, 6.18645], [10.31075, 6.18645, 4.1243], [8.2486, 4.1243, 8.2486], [8.2486, 6.18645, 10.31075], [10.31075, 4.1243, 10.31075], [10.31075, 6.18645, 8.2486], [8.2486, 8.2486, 0.0], [8.2486, 10.31075, 2.06215], [10.31075, 8.2486, 2.06215], [10.31075, 10.31075, 0.0], [8.2486, 8.2486, 4.1243], [8.2486, 10.31075, 6.18645], [10.31075, 8.2486, 6.18645], [10.31075, 10.31075, 4.1243], [8.2486, 8.2486, 8.2486], [8.2486, 10.31075, 10.31075], [10.31075, 8.2486, 10.31075], [10.31075, 10.31075, 8.2486]]}}, {"cell": "grain with one Cr", "site": "in place of one Au, 12 neighbours at 2.88 Å and the next at 4.14, +3.8 µB", "energy_from_the_grain_eV": 0.0, "dft_version": "0.2.0", "k_mesh": [6, 6, 6], "energy_eV": -1411877.9060523042, "stress_GPa": [[0.1436, -0.0, -0.0], [-0.0, 0.1436, -0.0], [-0.0, -0.0, 0.1436]], "total_site_moment_bohr_magnetons": 4.03, "start_made_by": "relaxation in the learned potential PET-OMat", "start_angstrom": {"symbols": ["Cr", "Au", "Au", "Au", "Au", "Au", "Au", "Au", "Au", "Au", "Au", "Au", "Au", "Au", "Au", "Au", "Au", "Au", "Au", "Au", "Au", "Au", "Au", "Au", "Au", "Au", "Au", "Au", "Au", "Au", "Au", "Au", "Au", "Au", "Au", "Au", "Au", "Au", "Au", "Au", "Au", "Au", "Au", "Au", "Au", "Au", "Au", "Au", "Au", "Au", "Au", "Au", "Au", "Au", "Au", "Au", "Au", "Au", "Au", "Au", "Au", "Au", "Au", "Au", "Au", "Au", "Au", "Au", "Au", "Au", "Au", "Au", "Au", "Au", "Au", "Au", "Au", "Au", "Au", "Au", "Au", "Au", "Au", "Au", "Au", "Au", "Au", "Au", "Au", "Au", "Au", "Au", "Au", "Au", "Au", "Au", "Au", "Au", "Au", "Au", "Au", "Au", "Au", "Au", "Au", "Au", "Au", "Au"], "cell": [[12.3729, 0.0, 0.0], [0.0, 12.3729, 0.0], [0.0, 0.0, 12.3729]], "positions": [[0.001141, 0.002503, 0.005775], [0.001141, 2.038637, 2.041909], [2.037275, 0.002503, 2.041909], [2.037275, 2.038637, 0.005775], [0.001141, 0.002503, 4.141634], [0.001141, 2.068303, 6.192225], [2.066941, 0.002503, 6.192225], [2.059873, 2.061235, 4.12351], [0.001141, 0.002503, 8.242817], [0.001141, 2.038637, 10.342541], [2.037275, 0.002503, 10.342541], [2.059873, 2.061235, 8.260941], [0.001141, 4.138362, 0.005775], [0.001141, 6.188953, 2.071574], [2.059873, 4.120238, 2.064507], [2.066941, 6.188953, 0.005775], [0.001141, 4.123793, 4.127065], [0.001141, 6.188953, 6.192225], [2.063149, 4.125458, 6.192225], [2.063149, 6.188953, 4.12873], [0.001141, 4.123793, 8.257385], [0.001141, 6.188953, 10.312876], [2.059873, 4.120238, 10.319943], [2.063149, 6.188953, 8.25572], [0.001141, 8.239545, 0.005775], [0.001141, 10.339269, 2.041909], [2.059873, 8.257669, 2.064507], [2.037275, 10.339269, 0.005775], [0.001141, 8.254113, 4.127065], [0.001141, 10.309604, 6.192225], [2.063149, 8.252449, 6.192225], [2.059873, 10.316672, 4.12351], [0.001141, 8.254113, 8.257385], [0.001141, 10.339269, 10.342541], [2.059873, 8.257669, 10.319943], [2.059873, 10.316672, 8.260941], [4.137, 0.002503, 0.005775], [4.118876, 2.061235, 2.064507], [6.187591, 0.002503, 2.071574], [6.187591, 2.068303, 0.005775], [4.122432, 0.002503, 4.127065], [4.124096, 2.064511, 6.192225], [6.187591, 0.002503, 6.192225], [6.187591, 2.064511, 4.12873], [4.122432, 0.002503, 8.257385], [4.118876, 2.061235, 10.319943], [6.187591, 0.002503, 10.312876], [6.187591, 2.064511, 8.25572], [4.122432, 4.123793, 0.005775], [4.124096, 6.188953, 2.067783], [6.187591, 4.125458, 2.067783], [6.187591, 6.188953, 0.005775], [4.123232, 4.124593, 4.127865], [4.12474, 6.188953, 6.192225], [6.187591, 4.126102, 6.192225], [6.187591, 6.188953, 4.129374], [4.123232, 4.124593, 8.256585], [4.124096, 6.188953, 10.316667], [6.187591, 4.125458, 10.316667], [6.187591, 6.188953, 8.255076], [4.122432, 8.254113, 0.005775], [4.118876, 10.316672, 2.064507], [6.187591, 8.252449, 2.067783], [6.187591, 10.309604, 0.005775], [4.123232, 8.253313, 4.127865], [4.124096, 10.313396, 6.192225], [6.187591, 8.251804, 6.192225], [6.187591, 10.313396, 4.12873], [4.123232, 8.253313, 8.256585], [4.118876, 10.316672, 10.319943], [6.187591, 8.252449, 10.316667], [6.187591, 10.313396, 8.25572], [8.238183, 0.002503, 0.005775], [8.256307, 2.061235, 2.064507], [10.337908, 0.002503, 2.041909], [10.337908, 2.038637, 0.005775], [8.252751, 0.002503, 4.127065], [8.251087, 2.064511, 6.192225], [10.308242, 0.002503, 6.192225], [10.31531, 2.061235, 4.12351], [8.252751, 0.002503, 8.257385], [8.256307, 2.061235, 10.319943], [10.337908, 0.002503, 10.342541], [10.31531, 2.061235, 8.260941], [8.252751, 4.123793, 0.005775], [8.251087, 6.188953, 2.067783], [10.31531, 4.120238, 2.064507], [10.308242, 6.188953, 0.005775], [8.251951, 4.124593, 4.127865], [8.250443, 6.188953, 6.192225], [10.312034, 4.125458, 6.192225], [10.312034, 6.188953, 4.12873], [8.251951, 4.124593, 8.256585], [8.251087, 6.188953, 10.316667], [10.31531, 4.120238, 10.319943], [10.312034, 6.188953, 8.25572], [8.252751, 8.254113, 0.005775], [8.256307, 10.316672, 2.064507], [10.31531, 8.257669, 2.064507], [10.337908, 10.339269, 0.005775], [8.251951, 8.253313, 4.127865], [8.251087, 10.313396, 6.192225], [10.312034, 8.252449, 6.192225], [10.31531, 10.316672, 4.12351], [8.251951, 8.253313, 8.256585], [8.256307, 10.316672, 10.319943], [10.31531, 8.257669, 10.319943], [10.31531, 10.316672, 8.260941]]}, "relaxed_by_dft_angstrom": {"symbols": ["Cr", "Au", "Au", "Au", "Au", "Au", "Au", "Au", "Au", "Au", "Au", "Au", "Au", "Au", "Au", "Au", "Au", "Au", "Au", "Au", "Au", "Au", "Au", "Au", "Au", "Au", "Au", "Au", "Au", "Au", "Au", "Au", "Au", "Au", "Au", "Au", "Au", "Au", "Au", "Au", "Au", "Au", "Au", "Au", "Au", "Au", "Au", "Au", "Au", "Au", "Au", "Au", "Au", "Au", "Au", "Au", "Au", "Au", "Au", "Au", "Au", "Au", "Au", "Au", "Au", "Au", "Au", "Au", "Au", "Au", "Au", "Au", "Au", "Au", "Au", "Au", "Au", "Au", "Au", "Au", "Au", "Au", "Au", "Au", "Au", "Au", "Au", "Au", "Au", "Au", "Au", "Au", "Au", "Au", "Au", "Au", "Au", "Au", "Au", "Au", "Au", "Au", "Au", "Au", "Au", "Au", "Au", "Au"], "cell": [[12.3729, 0.0, 0.0], [0.0, 12.3729, 0.0], [0.0, 0.0, 12.3729]], "positions": [[0.001141, 0.002503, 0.005775], [0.001141, 2.038637, 2.041909], [2.037275, 0.002503, 2.041909], [2.037275, 2.038637, 0.005775], [0.001141, 0.002503, 4.141634], [0.001141, 2.068303, 6.192225], [2.066941, 0.002503, 6.192225], [2.059873, 2.061235, 4.12351], [0.001141, 0.002503, 8.242817], [0.001141, 2.038637, 10.342541], [2.037275, 0.002503, 10.342541], [2.059873, 2.061235, 8.260941], [0.001141, 4.138362, 0.005775], [0.001141, 6.188953, 2.071574], [2.059873, 4.120238, 2.064507], [2.066941, 6.188953, 0.005775], [0.001141, 4.123793, 4.127065], [0.001141, 6.188953, 6.192225], [2.063149, 4.125458, 6.192225], [2.063149, 6.188953, 4.12873], [0.001141, 4.123793, 8.257385], [0.001141, 6.188953, 10.312876], [2.059873, 4.120238, 10.319943], [2.063149, 6.188953, 8.25572], [0.001141, 8.239545, 0.005775], [0.001141, 10.339269, 2.041909], [2.059873, 8.257669, 2.064507], [2.037275, 10.339269, 0.005775], [0.001141, 8.254113, 4.127065], [0.001141, 10.309604, 6.192225], [2.063149, 8.252449, 6.192225], [2.059873, 10.316672, 4.12351], [0.001141, 8.254113, 8.257385], [0.001141, 10.339269, 10.342541], [2.059873, 8.257669, 10.319943], [2.059873, 10.316672, 8.260941], [4.137, 0.002503, 0.005775], [4.118876, 2.061235, 2.064507], [6.187591, 0.002503, 2.071574], [6.187591, 2.068303, 0.005775], [4.122431, 0.002503, 4.127065], [4.124096, 2.064511, 6.192225], [6.187591, 0.002503, 6.192225], [6.187591, 2.064511, 4.12873], [4.122431, 0.002503, 8.257385], [4.118876, 2.061235, 10.319943], [6.187591, 0.002503, 10.312876], [6.187591, 2.064511, 8.25572], [4.122431, 4.123793, 0.005775], [4.124096, 6.188953, 2.067783], [6.187591, 4.125458, 2.067783], [6.187591, 6.188953, 0.005775], [4.123232, 4.124593, 4.127865], [4.12474, 6.188953, 6.192225], [6.187591, 4.126102, 6.192225], [6.187591, 6.188953, 4.129374], [4.123232, 4.124593, 8.256585], [4.124096, 6.188953, 10.316667], [6.187591, 4.125458, 10.316667], [6.187591, 6.188953, 8.255076], [4.122431, 8.254113, 0.005775], [4.118876, 10.316672, 2.064507], [6.187591, 8.252449, 2.067783], [6.187591, 10.309604, 0.005775], [4.123232, 8.253313, 4.127865], [4.124096, 10.313396, 6.192225], [6.187591, 8.251804, 6.192225], [6.187591, 10.313396, 4.12873], [4.123232, 8.253313, 8.256585], [4.118876, 10.316672, 10.319943], [6.187591, 8.252449, 10.316667], [6.187591, 10.313396, 8.25572], [8.238183, 0.002503, 0.005775], [8.256307, 2.061235, 2.064507], [10.337908, 0.002503, 2.041909], [10.337908, 2.038637, 0.005775], [8.252751, 0.002503, 4.127065], [8.251087, 2.064511, 6.192225], [10.308242, 0.002503, 6.192225], [10.31531, 2.061235, 4.12351], [8.252751, 0.002503, 8.257385], [8.256307, 2.061235, 10.319943], [10.337908, 0.002503, 10.342541], [10.31531, 2.061235, 8.260941], [8.252751, 4.123793, 0.005775], [8.251087, 6.188953, 2.067783], [10.31531, 4.120238, 2.064507], [10.308242, 6.188953, 0.005775], [8.251951, 4.124593, 4.127865], [8.250442, 6.188953, 6.192225], [10.312034, 4.125458, 6.192225], [10.312034, 6.188953, 4.12873], [8.251951, 4.124593, 8.256585], [8.251087, 6.188953, 10.316667], [10.31531, 4.120238, 10.319943], [10.312034, 6.188953, 8.25572], [8.252751, 8.254113, 0.005775], [8.256307, 10.316672, 2.064507], [10.31531, 8.257669, 2.064507], [10.337908, 10.339269, 0.005775], [8.251951, 8.253313, 4.127865], [8.251087, 10.313396, 6.192225], [10.312034, 8.252449, 6.192225], [10.31531, 10.316672, 4.12351], [8.251951, 8.253313, 8.256585], [8.256307, 10.316672, 10.319943], [10.31531, 8.257669, 10.319943], [10.31531, 10.316672, 8.260941]]}}, {"cell": "close-packed stack, pure, with no fault", "dft_version": "0.2.0", "k_mesh": [15, 15, 5], "energy_eV": -315924.10330173257, "stress_GPa": [[-0.015, 0.0, -0.0], [0.0, -0.015, -0.0], [-0.0, -0.0, -0.097]], "total_site_moment_bohr_magnetons": 0.0, "start_made_by": "the ideal lattice", "start_angstrom": {"symbols": ["Au", "Au", "Au", "Au", "Au", "Au", "Au", "Au", "Au", "Au", "Au", "Au", "Au", "Au", "Au", "Au", "Au", "Au", "Au", "Au", "Au", "Au", "Au", "Au"], "cell": [[5.832217, -0.0, -0.0], [2.916108, 5.050848, -0.0], [0.0, -0.0, 14.285955]], "positions": [[0.0, 0.0, 0.0], [1.458054, 2.525424, -0.0], [2.916108, -0.0, -0.0], [4.374163, 2.525424, -0.0], [1.458054, 0.841808, 2.380993], [2.916108, 3.367232, 2.380993], [4.374163, 0.841808, 2.380993], [5.832217, 3.367232, 2.380993], [2.916108, 1.683616, 4.761985], [4.374163, 4.20904, 4.761985], [5.832217, 1.683616, 4.761985], [7.290271, 4.20904, 4.761985], [4.374163, 2.525424, 7.142978], [2.916108, -0.0, 7.142978], [1.458054, 2.525424, 7.142978], [-0.0, -0.0, 7.142978], [5.832217, 3.367232, 9.52397], [4.374163, 0.841808, 9.52397], [2.916108, 3.367232, 9.52397], [1.458054, 0.841808, 9.52397], [7.290271, 4.20904, 11.904963], [5.832217, 1.683616, 11.904963], [4.374163, 4.20904, 11.904963], [2.916108, 1.683616, 11.904963]]}, "relaxed_by_dft_angstrom": {"symbols": ["Au", "Au", "Au", "Au", "Au", "Au", "Au", "Au", "Au", "Au", "Au", "Au", "Au", "Au", "Au", "Au", "Au", "Au", "Au", "Au", "Au", "Au", "Au", "Au"], "cell": [[5.832217, 0.0, 0.0], [2.916108, 5.050848, 0.0], [0.0, 0.0, 14.285955]], "positions": [[0.0, 0.0, 0.0], [1.458054, 2.525424, 0.0], [2.916109, 0.0, 0.0], [4.374163, 2.525424, 0.0], [1.458054, 0.841808, 2.380993], [2.916108, 3.367232, 2.380993], [4.374163, 0.841808, 2.380993], [5.832217, 3.367232, 2.380993], [2.916108, 1.683616, 4.761985], [4.374162, 4.20904, 4.761985], [5.832217, 1.683616, 4.761985], [7.290271, 4.20904, 4.761985], [4.374163, 2.525424, 7.142978], [2.916109, 0.0, 7.142978], [1.458054, 2.525424, 7.142978], [0.0, 0.0, 7.142978], [5.832217, 3.367232, 9.52397], [4.374163, 0.841808, 9.52397], [2.916108, 3.367232, 9.52397], [1.458054, 0.841808, 9.52397], [7.290271, 4.20904, 11.904963], [5.832217, 1.683616, 11.904963], [4.374162, 4.20904, 11.904963], [2.916108, 1.683616, 11.904963]]}}, {"cell": "close-packed stack, pure, with a fault", "dft_version": "0.2.0", "k_mesh": [15, 15, 5], "energy_eV": -315924.04367956345, "stress_GPa": [[0.1428, 0.0055, 0.0061], [0.0055, 0.1492, -0.0035], [0.0061, -0.0035, -0.6227]], "total_site_moment_bohr_magnetons": 0.0, "start_made_by": "the ideal lattice", "start_angstrom": {"symbols": ["Au", "Au", "Au", "Au", "Au", "Au", "Au", "Au", "Au", "Au", "Au", "Au", "Au", "Au", "Au", "Au", "Au", "Au", "Au", "Au", "Au", "Au", "Au", "Au"], "cell": [[5.832217, -0.0, -0.0], [2.916108, 5.050848, -0.0], [-1.458054, 0.841808, 14.285955]], "positions": [[0.0, 0.0, 0.0], [1.458054, 2.525424, -0.0], [2.916108, -0.0, -0.0], [4.374163, 2.525424, -0.0], [1.458054, 0.841808, 2.380993], [2.916108, 3.367232, 2.380993], [4.374163, 0.841808, 2.380993], [5.832217, 3.367232, 2.380993], [2.916108, 1.683616, 4.761985], [4.374163, 4.20904, 4.761985], [5.832217, 1.683616, 4.761985], [7.290271, 4.20904, 4.761985], [4.374163, 2.525424, 7.142978], [5.832217, 5.050848, 7.142978], [1.458054, 2.525424, 7.142978], [2.916108, 5.050848, 7.142978], [5.832217, 3.367232, 9.52397], [4.374163, 0.841808, 9.52397], [2.916108, 3.367232, 9.52397], [1.458054, 0.841808, 9.52397], [1.458054, 4.20904, 11.904963], [0.0, 1.683616, 11.904963], [4.374163, 4.20904, 11.904963], [2.916108, 1.683616, 11.904963]]}, "relaxed_by_dft_angstrom": {"symbols": ["Au", "Au", "Au", "Au", "Au", "Au", "Au", "Au", "Au", "Au", "Au", "Au", "Au", "Au", "Au", "Au", "Au", "Au", "Au", "Au", "Au", "Au", "Au", "Au"], "cell": [[5.832217, 0.0, 0.0], [2.916108, 5.050848, 0.0], [-1.458054, 0.841808, 14.285955]], "positions": [[-7.6e-05, 4.4e-05, 0.008715], [1.457978, 2.525468, 0.008715], [2.916033, 4.4e-05, 0.008715], [4.374087, 2.525468, 0.008715], [1.45807, 0.841799, 2.394103], [2.916124, 3.367223, 2.394103], [4.374178, 0.841799, 2.394103], [5.832232, 3.367223, 2.394103], [2.916099, 1.683621, 4.766628], [4.374153, 4.209045, 4.766628], [5.832208, 1.683621, 4.766628], [7.290262, 4.209045, 4.766628], [4.374172, 2.525419, 7.138335], [5.832226, 5.050843, 7.138335], [1.458063, 2.525419, 7.138335], [2.916117, 5.050843, 7.138335], [5.832201, 3.367241, 9.51086], [4.374147, 0.841817, 9.51086], [2.916093, 3.367241, 9.51086], [1.458039, 0.841817, 9.51086], [1.45813, 4.208996, 11.896248], [7.6e-05, 1.683572, 11.896248], [4.374238, 4.208996, 11.896248], [2.916184, 1.683572, 11.896248]]}}, {"cell": "close-packed stack, one Cr, with no fault", "dft_version": "0.2.0", "k_mesh": [11, 11, 4], "energy_eV": -306143.52789938066, "stress_GPa": [[-0.1405, 0.0, 0.0], [0.0, -0.1405, -0.0], [0.0, -0.0, -0.0038]], "total_site_moment_bohr_magnetons": 4.12, "start_made_by": "the ideal lattice", "start_angstrom": {"symbols": ["Cr", "Au", "Au", "Au", "Au", "Au", "Au", "Au", "Au", "Au", "Au", "Au", "Au", "Au", "Au", "Au", "Au", "Au", "Au", "Au", "Au", "Au", "Au", "Au"], "cell": [[5.823731, -0.0, -0.0], [2.911866, 5.043499, -0.0], [0.0, 0.0, 14.26517]], "positions": [[0.0, 0.0, 0.0], [1.455933, 2.52175, -0.0], [2.911866, -0.0, -0.0], [4.367799, 2.52175, -0.0], [1.455933, 0.840583, 2.377528], [2.911866, 3.362333, 2.377528], [4.367799, 0.840583, 2.377528], [5.823731, 3.362333, 2.377528], [2.911866, 1.681166, 4.755057], [4.367799, 4.202916, 4.755057], [5.823731, 1.681166, 4.755057], [7.279664, 4.202916, 4.755057], [4.367799, 2.52175, 7.132585], [2.911866, 0.0, 7.132585], [1.455933, 2.52175, 7.132585], [-0.0, 0.0, 7.132585], [5.823731, 3.362333, 9.510114], [4.367799, 0.840583, 9.510114], [2.911866, 3.362333, 9.510114], [1.455933, 0.840583, 9.510114], [7.279664, 4.202916, 11.887642], [5.823731, 1.681166, 11.887642], [4.367799, 4.202916, 11.887642], [2.911866, 1.681166, 11.887642]]}, "relaxed_by_dft_angstrom": {"symbols": ["Cr", "Au", "Au", "Au", "Au", "Au", "Au", "Au", "Au", "Au", "Au", "Au", "Au", "Au", "Au", "Au", "Au", "Au", "Au", "Au", "Au", "Au", "Au", "Au"], "cell": [[5.823731, 0.0, 0.0], [2.911866, 5.043499, 0.0], [0.0, 0.0, 14.26517]], "positions": [[0.0, 0.0, 0.0], [1.455933, 2.52175, 0.0], [2.911866, 0.0, 0.0], [4.367799, 2.52175, 0.0], [1.444682, 0.834087, 2.340361], [2.911866, 3.375325, 2.340361], [4.37905, 0.834087, 2.340361], [5.823732, 3.362333, 2.385766], [2.911866, 1.681166, 4.745646], [4.365233, 4.204397, 4.747716], [5.823731, 1.678204, 4.747716], [7.28223, 4.204397, 4.747716], [4.367799, 2.52175, 7.132585], [2.911866, 0.0, 7.132585], [1.455933, 2.52175, 7.132585], [0.0, 0.0, 7.132585], [5.823732, 3.362333, 9.519524], [4.370364, 0.839102, 9.517454], [2.911866, 3.365296, 9.517454], [1.453367, 0.839102, 9.517454], [7.290916, 4.209412, 11.924809], [5.823731, 1.668175, 11.924809], [4.356548, 4.209412, 11.924809], [2.911866, 1.681166, 11.879404]]}}, {"cell": "close-packed stack, one Cr in layer 1 from a fault", "dft_version": "0.2.0", "k_mesh": [11, 11, 4], "energy_eV": -306143.4438735186, "stress_GPa": [[-0.0293, 0.0036, 0.0486], [0.0036, -0.0252, -0.0281], [0.0486, -0.0281, -0.5732]], "total_site_moment_bohr_magnetons": 4.18, "start_made_by": "the ideal lattice", "start_angstrom": {"symbols": ["Cr", "Au", "Au", "Au", "Au", "Au", "Au", "Au", "Au", "Au", "Au", "Au", "Au", "Au", "Au", "Au", "Au", "Au", "Au", "Au", "Au", "Au", "Au", "Au"], "cell": [[5.823731, -0.0, -0.0], [2.911866, 5.043499, -0.0], [-1.455933, 0.840583, 14.26517]], "positions": [[0.0, 0.0, 0.0], [1.455933, 2.52175, -0.0], [2.911866, -0.0, -0.0], [4.367799, 2.52175, -0.0], [1.455933, 0.840583, 2.377528], [2.911866, 3.362333, 2.377528], [4.367799, 0.840583, 2.377528], [5.823731, 3.362333, 2.377528], [2.911866, 1.681166, 4.755057], [4.367799, 4.202916, 4.755057], [5.823731, 1.681166, 4.755057], [7.279664, 4.202916, 4.755057], [4.367799, 2.52175, 7.132585], [5.823731, 5.043499, 7.132585], [1.455933, 2.52175, 7.132585], [2.911866, 5.043499, 7.132585], [5.823731, 3.362333, 9.510114], [4.367799, 0.840583, 9.510114], [2.911866, 3.362333, 9.510114], [1.455933, 0.840583, 9.510114], [1.455933, 4.202916, 11.887642], [-0.0, 1.681166, 11.887642], [4.367799, 4.202916, 11.887642], [2.911866, 1.681166, 11.887642]]}, "relaxed_by_dft_angstrom": {"symbols": ["Cr", "Au", "Au", "Au", "Au", "Au", "Au", "Au", "Au", "Au", "Au", "Au", "Au", "Au", "Au", "Au", "Au", "Au", "Au", "Au", "Au", "Au", "Au", "Au"], "cell": [[5.823731, 0.0, 0.0], [2.911866, 5.043499, 0.0], [-1.455933, 0.840583, 14.26517]], "positions": [[0.000434, -0.00025, 0.006777], [1.452819, 2.523547, 0.008392], [2.91213, -0.003025, 0.007006], [4.370551, 2.523033, 0.007006], [1.444905, 0.83331, 2.356604], [2.912651, 3.37552, 2.356604], [4.379879, 0.833608, 2.355971], [5.823207, 3.362635, 2.388012], [2.911964, 1.68111, 4.752377], [4.367228, 4.203246, 4.754444], [5.824366, 1.680343, 4.750584], [7.280695, 4.202778, 4.750584], [4.368603, 2.520958, 7.130009], [5.824819, 5.043198, 7.130009], [1.455233, 2.522154, 7.131168], [2.910798, 5.044116, 7.124607], [5.826388, 3.360799, 9.507115], [4.367922, 0.840512, 9.50802], [2.908721, 3.361452, 9.504235], [1.455123, 0.843747, 9.504235], [1.455296, 4.216033, 11.915053], [-0.011678, 1.67516, 11.915053], [4.367298, 4.203205, 11.87476], [2.92289, 1.674801, 11.913077]]}}, {"cell": "close-packed stack, one Cr in layer 2 from a fault", "dft_version": "0.2.0", "k_mesh": [11, 11, 4], "energy_eV": -306143.474836715, "stress_GPa": [[-0.0033, -0.0048, 0.0347], [-0.0048, -0.0088, -0.0201], [0.0347, -0.0201, -0.5056]], "total_site_moment_bohr_magnetons": 4.16, "start_made_by": "the ideal lattice", "start_angstrom": {"symbols": ["Au", "Au", "Au", "Au", "Cr", "Au", "Au", "Au", "Au", "Au", "Au", "Au", "Au", "Au", "Au", "Au", "Au", "Au", "Au", "Au", "Au", "Au", "Au", "Au"], "cell": [[5.823731, -0.0, -0.0], [2.911866, 5.043499, -0.0], [-1.455933, 0.840583, 14.26517]], "positions": [[0.0, 0.0, 0.0], [1.455933, 2.52175, -0.0], [2.911866, -0.0, -0.0], [4.367799, 2.52175, -0.0], [1.455933, 0.840583, 2.377528], [2.911866, 3.362333, 2.377528], [4.367799, 0.840583, 2.377528], [5.823731, 3.362333, 2.377528], [2.911866, 1.681166, 4.755057], [4.367799, 4.202916, 4.755057], [5.823731, 1.681166, 4.755057], [7.279664, 4.202916, 4.755057], [4.367799, 2.52175, 7.132585], [5.823731, 5.043499, 7.132585], [1.455933, 2.52175, 7.132585], [2.911866, 5.043499, 7.132585], [5.823731, 3.362333, 9.510114], [4.367799, 0.840583, 9.510114], [2.911866, 3.362333, 9.510114], [1.455933, 0.840583, 9.510114], [1.455933, 4.202916, 11.887642], [-0.0, 1.681166, 11.887642], [4.367799, 4.202916, 11.887642], [2.911866, 1.681166, 11.887642]]}, "relaxed_by_dft_angstrom": {"symbols": ["Au", "Au", "Au", "Au", "Cr", "Au", "Au", "Au", "Au", "Au", "Au", "Au", "Au", "Au", "Au", "Au", "Au", "Au", "Au", "Au", "Au", "Au", "Au", "Au"], "cell": [[5.823731, 0.0, 0.0], [2.911866, 5.043499, 0.0], [-1.455933, 0.840583, 14.26517]], "positions": [[0.010868, 0.006769, 0.047012], [1.455505, 2.508953, 0.047012], [2.900629, 0.006487, 0.046482], [4.368188, 2.521525, -0.005733], [1.455914, 0.840594, 2.386192], [2.912077, 3.362211, 2.388291], [4.367373, 0.841165, 2.388289], [5.823015, 3.36241, 2.388289], [2.90024, 1.674548, 4.722837], [4.367717, 4.216294, 4.722837], [5.834746, 1.674807, 4.722051], [7.278668, 4.203491, 4.765903], [4.367513, 2.521915, 7.12119], [5.821319, 5.044892, 7.124643], [1.456317, 2.519107, 7.119613], [2.914347, 5.044488, 7.119613], [5.824848, 3.36053, 9.499136], [4.369918, 0.840518, 9.499136], [2.911242, 3.362693, 9.500462], [1.453982, 0.84171, 9.496479], [1.452427, 4.20494, 11.887578], [0.000673, 1.680778, 11.894475], [4.372436, 4.205113, 11.884959], [2.912282, 1.676052, 11.884959]]}}, {"cell": "close-packed stack, one Cr in layer 3 from a fault", "dft_version": "0.2.0", "k_mesh": [11, 11, 4], "energy_eV": -306143.4766575761, "stress_GPa": [[0.0158, -0.0063, 0.0366], [-0.0063, 0.0085, -0.0211], [0.0366, -0.0211, -0.5101]], "total_site_moment_bohr_magnetons": 4.14, "start_made_by": "the ideal lattice", "start_angstrom": {"symbols": ["Au", "Au", "Au", "Au", "Au", "Au", "Au", "Au", "Cr", "Au", "Au", "Au", "Au", "Au", "Au", "Au", "Au", "Au", "Au", "Au", "Au", "Au", "Au", "Au"], "cell": [[5.823731, -0.0, -0.0], [2.911866, 5.043499, -0.0], [-1.455933, 0.840583, 14.26517]], "positions": [[0.0, 0.0, 0.0], [1.455933, 2.52175, -0.0], [2.911866, -0.0, -0.0], [4.367799, 2.52175, -0.0], [1.455933, 0.840583, 2.377528], [2.911866, 3.362333, 2.377528], [4.367799, 0.840583, 2.377528], [5.823731, 3.362333, 2.377528], [2.911866, 1.681166, 4.755057], [4.367799, 4.202916, 4.755057], [5.823731, 1.681166, 4.755057], [7.279664, 4.202916, 4.755057], [4.367799, 2.52175, 7.132585], [5.823731, 5.043499, 7.132585], [1.455933, 2.52175, 7.132585], [2.911866, 5.043499, 7.132585], [5.823731, 3.362333, 9.510114], [4.367799, 0.840583, 9.510114], [2.911866, 3.362333, 9.510114], [1.455933, 0.840583, 9.510114], [1.455933, 4.202916, 11.887642], [-0.0, 1.681166, 11.887642], [4.367799, 4.202916, 11.887642], [2.911866, 1.681166, 11.887642]]}, "relaxed_by_dft_angstrom": {"symbols": ["Au", "Au", "Au", "Au", "Au", "Au", "Au", "Au", "Cr", "Au", "Au", "Au", "Au", "Au", "Au", "Au", "Au", "Au", "Au", "Au", "Au", "Au", "Au", "Au"], "cell": [[5.823731, 0.0, 0.0], [2.911866, 5.043499, 0.0], [-1.455933, 0.840583, 14.26517]], "positions": [[-0.000477, 0.000276, 0.017523], [1.458254, 2.52041, 0.013137], [2.911782, 0.003181, 0.016349], [4.365002, 2.520232, 0.016349], [1.467375, 0.847302, 2.42504], [2.911768, 3.349064, 2.42504], [4.356482, 0.847117, 2.425315], [5.824291, 3.36201, 2.381209], [2.91181, 1.681199, 4.75877], [4.367761, 4.202938, 4.758878], [5.823627, 1.681203, 4.758666], [7.279581, 4.202988, 4.758666], [4.356468, 2.514879, 7.092936], [5.824016, 5.056746, 7.092936], [1.467116, 2.515293, 7.092201], [2.910894, 5.04406, 7.136061], [5.823481, 3.362477, 9.490206], [4.365333, 0.842007, 9.495421], [2.912276, 3.359624, 9.489167], [1.458484, 0.841582, 9.489167], [1.457139, 4.20154, 11.880148], [0.001795, 1.68081, 11.880148], [4.367337, 4.203182, 11.880421], [2.910648, 1.681869, 11.877949]]}}], "run_times": ["r²SCAN equation of state in the DFT code (1 atoms): 14 s on 16 vCPUs (Intel Xeon).", "vibrations with the learned potential PET-OMat (108 atoms): 68 s on 16 vCPUs (Intel Xeon).", "search for sites, and vibrations, with the learned potential PET-OMat (108 atoms): 100 s on 16 vCPUs (AMD EPYC).", "r²SCAN relaxation, 3 runs (24 to 108 atoms): 36 to 226 s each on 16 vCPUs (AMD EPYC, Intel Xeon).", "r²SCAN relaxation, 5 runs (24 to 108 atoms): 57 to 243 s each on 60 vCPUs (AMD EPYC).", "search for states of lower symmetry with the learned potential PET-OMat (24 atoms): 14 s on 16 vCPUs (AMD EPYC)."]}